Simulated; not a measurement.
{"formula": "NpSb3S6", "space_group": "P2_1/m", "property": "orbital make-up of the electronic states", "method": {"name": "r²SCAN+rVV10, with Löwdin's projections of the states", "program": "our DFT code", "known_error": "In our tests on 61 crystals, our DFT code and VASP agreed within 0.05 eV on a centre and 1 point on a share nine times in ten, but another choice of orbitals often changes a share by 10 to 60% of itself, and typically moves a centre by 0.1 eV, or by 0.3 for an early metal's d and 0.7 for a metal's p."}, "notes": ["Our DFT code projects the states on free atoms' orbitals, made orthogonal by Löwdin's method, and our own script averages over energy, so counts and shares are approximate.", "A shell's centre is the mean energy of the middle 80% of its filled states, over all its element's atoms, and its marks are the means around their 10% and 90% points. Its count includes its share of the bonds, so a formally empty shell has one too.", "Energies are from the valence-band top, and states are counted down to −12 eV, or −17 for Np 6d, Sb 5s, Sb 5p and S 3p. A shell may have gaps between its marks, so its centre is a mean and needn't be a level. Weight in a distant band can pull a mark far out, and the centre too.", "In reality the 5f states of Np are much changed by spin–orbit coupling and by correlation, which are left out, so their figures are only a rough guide.", "The shares of the highest filled and the lowest empty state are means over any states that are degenerate with them. Those within 0.3 eV can differ, since a flatter band nearby can outweigh that state.", "The rest of the states lies in shells that aren't named, such as most elements' outer s, or in no orbital, as between the atoms. Most metals' empty p shells aren't projected on, so their neighbours' counts and shares take in part of that weight.", "The d shell of Np is wide enough to take in part of the neighbours' states, so its weight in the filled states can be too high.", "These states are calculated without spin–orbit coupling, which would split Sb 5p, and could mix or swap the make-up of the band edges.", "The remaining notes are on the crystal's structure and ground state.", "A partly filled 5f shell has several states in r²SCAN, and a calculation can end in one that is up to 0.1 eV per atom above the lowest, with another gap and another ranking of the magnetic orders.", "The ground state's moments on neptunium are the spins alone, without the orbital moments that spin–orbit coupling brings. The real moments on neptunium, and their order, may be quite different, or they may vanish.", "r²SCAN puts the filled 5f levels of neptunium too high and the empty ones too low, so the real gap may be much wider than r²SCAN's.", "The ground state's band edges weren't searched for again with spin–orbit coupling, so its gap with that may be too wide. The ground state's two gaps alone don't show whether spin–orbit coupling has inverted the bands.", "With spin–orbit coupling a gap in r²SCAN+rVV10 is usually too narrow, unless the bands are inverted, so it needn't be nearer the real one than the gap without.", "r²SCAN+rVV10 can choose the wrong magnetic order, or give one to a crystal that really has none."], "caution": "The crystal's structure or ground state is in some doubt; see the notes after the results.", "values": {"filled_shells": {"Np 6d": {"electrons_per_atom": 2.0, "centre_eV": null, "lower_mark_eV": null, "upper_mark_eV": -1.8}, "Np 5f": {"electrons_per_atom": 4.2, "centre_eV": -0.46, "lower_mark_eV": -1.9, "upper_mark_eV": -0.2}, "Sb 5s": {"electrons_per_atom": 1.9, "centre_eV": -9.08, "lower_mark_eV": -14.5, "upper_mark_eV": -2.2}, "Sb 5p": {"electrons_per_atom": 2.4, "centre_eV": null, "lower_mark_eV": null, "upper_mark_eV": -2.3}, "S 3p": {"electrons_per_atom": 4.6, "centre_eV": -3.49, "lower_mark_eV": -6.4, "upper_mark_eV": -1.8}}, "shares_within_0.3_eV_of_the_valence_band_top_percent": {"Np 5f": 84, "S 3p": 9, "Sb 5p": 3, "Np 6d": 3, "the rest": 1}, "shares_within_0.3_eV_of_the_conduction_band_bottom_percent": {"Sb 5p": 49, "S 3p": 20, "Sb 5s": 7, "Np 6d": 4, "Np 5f": 3, "the rest": 17}, "shares_of_the_highest_filled_state_percent": {"Np 5f": 82, "S 3p": 14, "Sb 5p": 2, "the rest": 1}, "shares_of_the_lowest_empty_state_percent": {"Sb 5p": 50, "S 3p": 16, "Sb 5s": 8, "Np 6d": 4, "Np 5f": 1, "the rest": 20}}, "structure": {"cell": {"a": 11.242, "b": 3.85, "c": 11.606, "beta": 98.85}, "sites": [["Np", "2e", 0.1831, 0.25, 0.0245], ["Sb", "2e", 0.3383, 0.25, 0.4112], ["Sb", "2e", 0.5766, 0.25, 0.1645], ["Sb", "2e", 0.9775, 0.25, 0.6994], ["S", "2e", 0.1197, 0.25, 0.4442], ["S", "2e", 0.2751, 0.25, 0.7927], ["S", "2e", 0.6242, 0.25, 0.4463], ["S", "2e", 0.6209, 0.25, 0.9638], ["S", "2e", 0.7913, 0.25, 0.7858], ["S", "2e", 0.9558, 0.25, 0.1167]], "relaxed_in": "r²SCAN+rVV10", "starting_structure": "a calculated one from the Alexandria database"}, "ground_state": {"method": "r²SCAN+rVV10", "program": "our DFT code", "energy_above_hull_meV_per_atom": 14, "magnetic_order": "antiferromagnetic", "kind_of_order_is_decided_in_this_method": false}, "notes_on_the_results": {"notes": ["Part of Np 6d lies far down, among the s bands, which pull its lower mark down to −13.4 eV, and can pull its centre too, which comes out at −5.17 eV, so neither is given as a value.", "Part of Sb 5p lies far down, among the s bands, which pull its lower mark down to −12.8 eV, and can pull its centre too, which comes out at −5.26 eV, so neither is given as a value.", "The remaining notes are on the crystal's structure and ground state.", "The magnetic order is undecided, since the lowest states are too close to rank with confidence.", "The gap depends on the order: in r²SCAN+rVV10 and on the same k-points, another state, with a net moment of 4.0 μB per formula unit, has a gap that is 0.12 eV narrower."]}, "run_times": {"this_property": ["Our DFT code, r²SCAN+rVV10 single point with density of states (40 atoms, 72 k-points, 225-point k-mesh for the density of states, spin-polarised): 13 min on 16 vCPUs (Intel Xeon)."]}}